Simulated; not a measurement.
{"formula": "YPd2Bi", "space_group": "Fm-3m", "property": "relaxed structure and formation energy", "method": {"name": "r²SCAN", "program": "dft", "known_error": "On compounds other than oxides and halides in our tests, it missed measured formation enthalpies by 0.06 eV per atom and volumes by 1.6% on average. Its competing phases and elements may have used one too. Put on one zero, their energies agreed within 0.13 meV per atom in nine of ten, but about one magnetic run in fifty ended in another state."}, "notes": ["A learned potential took the relaxation's first steps, and DFT finished it. No distortion of lower symmetry was looked for, except any that an order of spins or orbitals brings, so the crystal may be unstable against one.", "The values with spin–orbit coupling rest on a further run, with no atom moved. All the others leave it out. In our tests on four compounds of Pb, formation energies lay 0.12 eV per atom below measured enthalpies on average without the coupling, and 0.03 below with it.", "The hull is built from a list of measured and predicted phases of these elements, in the same method. Most of those were relaxed by a learned potential and then loosely by DFT, which in a few left the potential's cell as it was.", "In our tests the cohesive energies of 22 transition metals missed by 0.4 eV per atom on average, and a compound carries its elements' errors in proportion.", "Without spin–orbit coupling, which lowers free atoms of Tl, Pb, Bi and Po, the cohesive energy is too high.", "The states at the Fermi level are averaged over about 0.1 eV.", "Our list of phases has no other structure of this formula, so none was compared."], "caution": "Some of these results are doubtful; see the notes after them.", "values": {"formation_energy_eV_per_atom": -0.763, "energy_above_hull_meV_per_atom": 107, "cohesive_energy_eV_per_atom": 4.41, "band_gap_eV": 0.0, "states_at_fermi_level_per_eV_per_atom": 0.27, "unenhanced_sommerfeld_coefficient_mJ_per_K2_per_mol_of_atoms": 0.64, "density_g_per_cm3": 10.36, "volume_Å3_per_atom": 20.47, "magnetic_order": "none", "formation_energy_with_spin_orbit_eV_per_atom": -0.72, "band_gap_with_spin_orbit_eV": 0.0, "states_at_fermi_level_with_spin_orbit_per_eV_per_atom": 0.25, "dimensions_of_bonding": 3, "is_polar": false, "nearest_neighbours_Å": {"Pd–Bi": 2.98, "Y–Pd": 2.98}, "neighbours": {"Y": "8 Pd at 2.98 Å and 6 Bi at 3.45 Å", "Pd": "4 Y at 2.98 Å, 4 Bi at 2.98 Å and 6 Pd at 3.45 Å", "Bi": "8 Pd at 2.98 Å and 6 Y at 3.45 Å"}, "lowest_mixture_of_other_formulas": [{"formula": "YPdBi", "space_group": "F-43m", "share_of_atoms": 0.5, "formation_energy_eV_per_atom": -1.052, "structure_is_from": "the Materials Project"}, {"formula": "YPd3", "space_group": "Pm-3m", "share_of_atoms": 0.333, "formation_energy_eV_per_atom": -0.883, "structure_is_from": "the Materials Project"}, {"formula": "PdBi", "space_group": "P6_3/mmc", "share_of_atoms": 0.167, "formation_energy_eV_per_atom": -0.298, "structure_is_from": "the Materials Project"}], "energy_above_that_mixture_meV_per_atom": 107}, "structure": {"cell": {"a": 6.893}, "sites": [["Y", "4a", 0, 0, 0], ["Pd", "8c", 0.25, 0.25, 0.25], ["Bi", "4b", 0.5, 0.5, 0.5]], "relaxed_in": "r²SCAN", "before_relaxation": {"source": "a calculated one from the Materials Project", "space_group": "Fm-3m", "cell": {"a": 6.898}, "sites": [["Y", "4a", 0, 0, 0], ["Pd", "8c", 0.25, 0.25, 0.25], ["Bi", "4b", 0.5, 0.5, 0.5]]}}, "notes_on_the_results": {"notes": ["In a separate calculation of its elastic constants at 0 K, a strain lowered the structure's energy, so it came out mechanically unstable. These values are for it undistorted.", "The formation energy is relative to hcp Y (ferromagnetic in r²SCAN, unlike the real metal; the moments lower it by about 40 meV per atom), fcc Pd (ferromagnetic in r²SCAN, unlike the real metal; the moments lower it by about 10 meV per atom) and rhombohedral Bi.", "The relaxed crystal is itself among the listed phases, one from the Materials Project, and the Materials Project or the COD lists a sample in its space group.", "No lower state came from starting with parallel spins.", "Its electrons could fill whole bands, but these overlap the next by at least 0.72 eV."]}, "run_times": {"relaxation_and_ground_state": ["r²SCAN single point, 4 runs (4 atoms): from 4 s (7×7×7 k-mesh, spin-polarised, light settings) to 7 s (5×5×5 k-mesh, spin-polarised) on 4 vCPUs (AMD EPYC), summing to 22 s.", "r²SCAN relaxation, 2 runs (4 atoms): 7 s (8×8×8 k-mesh, 5 steps) and 13 s (14×14×14 k-mesh, 4 steps) on 4 vCPUs (AMD EPYC).", "r²SCAN single point with band energies (4 atoms, 8×8×8 k-mesh, bands at 108 k-points): 7 s on 4 vCPUs (AMD EPYC).", "r²SCAN single point with density of states (4 atoms, 12×12×12 k-mesh): 6 s on 4 vCPUs (AMD EPYC).", "r²SCAN+SOC single point with density of states (4 atoms, 12×12×12 k-mesh): 9 s on 16 vCPUs (AMD EPYC).", "Together these used 6.1 vCPU-minutes."]}}